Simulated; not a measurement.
{"formula": "MnNi6Ir2", "space_group": "P-1", "property": "Mössbauer parameters", "of": {"nucleus": "193Ir"}, "method": {"name": "r²SCAN", "program": "dft", "known_error": "These runs use the DFT code's usual PAW data, as the ground state did."}, "notes": ["The hyperfine field rests on the calculated magnetic order, leaves out its orbital and dipolar parts, which can be as large, and isn't given as a value. It has hardly been tested at this nucleus, and may be several times off.", "Spin–orbit coupling is left out, which can move the gradients at and beside Ir. In our tests it moved some heavy elements' by next to nothing, and Bi's in Bi₂Se₃ by over half.", "The gradients are those of the magnetic state, whose order, uneven filling of the orbitals or slight distortion can give a site a gradient or an asymmetry that the structure's symmetry forbids.", "Where the asymmetry is near 1, the signs and Vzz's axis say little.", "The remaining notes are on the crystal's structure and ground state.", "r²SCAN can give a metal moments that are too large, or that the real one lacks, and can choose the wrong order."], "caution": "The crystal's structure or ground state is in some doubt; see the notes after the results.", "structure": {"cell": {"a": 4.408, "b": 4.468, "c": 5.694, "alpha": 74.99, "beta": 82.88, "gamma": 80.4}, "sites": [["Mn", "1a", 0, 0, 0], ["Ni", "2i", 0.1124, 0.5545, 0.7639], ["Ni", "2i", 0.2227, 0.1131, 0.5506], ["Ni", "2i", 0.3287, 0.6649, 0.341], ["Ir", "2i", 0.4434, 0.2278, 0.1136]], "relaxed_in": "r²SCAN", "starting_structure": "a calculated one from the Alexandria database"}, "values": {"sites": {"Ir": {"isomer_shift_mm_per_s": 0.98, "quadrupole_splitting_mm_per_s": -0.58, "Vzz_1e21_V_per_m2": -3.37, "asymmetry": 0.84, "Vzz_axis": "at 88° to its shortest bond (to Ni)", "contact_hyperfine_field_T": null}}}, "ground_state": {"method": "r²SCAN", "program": "dft", "energy_above_hull_meV_per_atom": 51, "magnetic_order": "ferromagnetic"}, "notes_on_the_results": {"notes": ["The parameters are for atoms at rest. Velocities are for the γ ray of 73 keV. The splitting has the sign of eQVzz, for the ground level's tabulated quadrupole moment Q of +751 mb (Stone, IAEA, INDC(NDS)-0833, 2021).", "At Ir the calculation gives a contact hyperfine field of −70.4 T, counted as positive along the crystal's net spin moment.", "By Löwdin's projections in the DFT code, Ir's d orbitals hold 8.06 electrons, and dxy + dx²−y² − (dxz + dyz)/2 − dz² is −0.14, with z along the axis of Vzz. These counts move charge from anions to cations, so they compare only between sites with like neighbours, and to about 0.03 electron. A positive imbalance makes Vzz more positive, but uneven p orbitals, which aren't counted, often outweigh it.", "The isomer shift is against Ir metal, from the density at the nucleus by a straight line that is fitted to the measured shifts of 7 sites. So few sites make the known error itself unsure, and five of them are complex ions, which we calculated in salts of our own choice.", "The remaining notes are on the crystal's structure and ground state.", "A non-collinear magnetic order, of which none was calculated, is likely to be lower."]}, "run_times": {"this_property": ["r²SCAN single point with electric field gradients (9 atoms, 3,960 k-points, spin-polarised): 11 min on 60 vCPUs (Intel Xeon).", "r²SCAN single point with electric field gradients on a coarser k-mesh as a check (9 atoms, 1,848 k-points, spin-polarised): 2.5 min on 16 vCPUs (Intel Xeon).", "r²SCAN single point (9 atoms, 880 k-points, spin-polarised): 2.0 min on 16 vCPUs (AMD EPYC).", "Together these used 12 vCPU-hours."]}}